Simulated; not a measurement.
{"property": "hyperfine couplings of a paramagnetic defect, as ESR and ENDOR would see them", "host": "α-quartz SiO₂", "formula": "SiO2", "defect": "Pb on a site of Si", "symbol": "Pb_Si", "charge": 1, "spin_S": "1/2", "method": "Every coupling is calculated by DFT, and not measured, in the plane-wave PAW program VASP 6.6.1 (a patched build), with the tensors as in Szász, Hornos, Marsman and Gali (Phys. Rev. B 88, 075202). Each is under its method's name: the screened hybrid HSE06; DD-PBE0, an unscreened hybrid with a share of 1/ε∞ = 0.417 of exact exchange (with ε∞ from r²SCAN in our DFT code); the meta-GGA r²SCAN; or the GGA PBEsol. With less exact exchange a trapped carrier tends to spread further. The cell has 144 sites, on r²SCAN's lattice from our DFT code, with the Γ point alone, a cutoff of 400 eV and the PAW files O, Pb_d and Si_GW. The starting structure and the spin came from an earlier search over sites, shapes and spins, in r²SCAN and HSE06 in our DFT code. HSE06 relaxed it at that spin, aiming at forces under 0.05 eV/Å. Each method was then made self-consistent at that one structure and spin, from HSE06's orbitals. The contact term includes VASP's perturbative term for the core's polarisation at O, which VASP finds with a GGA's potential in every method. It leaves out the frozen core's polarisation at Pb and Si. The calculation is scalar-relativistic, with no spin–orbit coupling, and so has no g shift and no orbital term. It has no vibrations either. Nuclear spins, moments and abundances are from EasySpin's table, after Stone (IAEA INDC(NDS)-0658 and 0650).", "lab_check": "For nuclei other than transition-metal guests' own, the method passed its check against 73 measured couplings of 45 centres: HSE06's median error in a coupling's size was 7%, with 65 within 30%. DD-PBE0's was 7%, r²SCAN's 10% and PBEsol's 19%. HSE06's median error in 16 measured quadrupole couplings' sizes was 8%, and 58 of 71 centres had the point group of their source's model. Signs weren't checked, and many of the measured values were read from abstracts or from others' tables. Another 8 measured centres have no finished calculation.", "known_error": "In tests in HSE06 on a few centres, the largest coupling of the atom with the most spin changed by up to 7% in a cell twice as large (5 centres, in SiC, AlN, Si₃N₄ and HfO₂), by up to 3% with a higher cutoff and finer grids (9 centres), and by under 1% when relaxed further (10). In the first two of those tests, weaker couplings changed by up to 11% and 6%. All of those were at the Γ point. For five more centres in smaller cells of InGaZnO₄, In₂O₃ and ZnO, three of them at a mean-value point, the higher cutoff and finer grids changed none by over 4%. In narrower gaps the spin reaches further, and the errors are larger: for Se⁺ in Si, in PBEsol, 512 sites on a mesh changed the nearest Si's coupling by about 20%, and a weaker one by over a factor of two. Each PAW file was tested on a few small radicals or free ions, against all-electron X2C in PySCF in the same functional, with the coupling's operator by our own code. Each isotope below has VASP's error in a for the worst test with s-like spin, and for the worst with pure p or d spin, whose a comes from polarisation alone, where there was such a test. Those errors are percentages of the all-electron HSE06 value, and a positive one lies on the side away from zero. With p or d spin, much of r²SCAN's and PBEsol's difference from HSE06 in a is this error in the core's treatment, so b and the atoms' spins compare the functionals more fairly. The field gradients weren't tested in that way. Quadrupole couplings of B, Zn, Ga, Ge and In may be somewhat off. Searching 47 defects again, with three times the random moves, found a state that was over 0.1 eV lower at 5 of their 154 stable charges (3%), all in oxides.", "definitions": "Couplings are for H = S·A·I, with the state's whole spin S, and include the sign of the isotope's magnetic moment. The isotropic part a is the contact term. The axial part b is half of the dipolar principal value of largest size, so an axial tensor has a + 2b along its axis and a − b across it. At g = 2, 28.0 MHz splits a line by 1 mT. Vzz is the electric field gradient's principal value of largest size, and η is |Vxx − Vyy|/|Vzz|. In the methods other than HSE06, b and Vzz are from the principal values whose axes lie nearest to HSE06's. An atom's spin is the net spin, in electrons, of all the space that is nearer to it than to any other atom, so a vacancy's is shared among its neighbours. The parts by angular momentum are those within its PAW sphere, which misses much of a diffuse orbital and can take in some of a neighbour's. Places are in Å from the defect's middle. They and the axes are in the Cartesian frame of the primitive cell below. A small v is a vacancy.", "notes": ["DD-PBE0 gathers the spin more tightly, and has a force of 0.7 eV/Å at this structure. In a host that screens so weakly HSE06 can still spread a hole too far."], "structure_in_HSE06": {"in_words": "One Pb lies on a 4-fold site of Si, with 4 O at 1.97 to 2.21 Å.", "atoms_as_element_x_y_z_spin": ["Pb 0.00 0.00 0.00 0.00", "O 0.17 -1.38 -1.40 0.00", "O -0.23 1.84 -0.65 0.00", "O -0.80 -0.73 1.65 0.00", "O 2.00 0.43 0.83 0.84"]}, "spin_on_all_atoms_by_element": {"HSE06": {"O": 1.02, "Pb": -0.01, "Si": -0.02}, "DD-PBE0": {"O": 1.02, "Pb": -0.01, "Si": -0.01}, "r²SCAN": {"O": 1.03, "Pb": -0.01, "Si": -0.03}, "PBEsol": {"O": 1.02, "Pb": -0.01, "Si": -0.02}}, "isotopes": {"²⁰⁷Pb": {"I": "1/2", "γ/2π_MHz/T": 9.034, "natural_abundance_percent": 22.1, "tests_on_radicals": {"with s-like spin": {"all_electron_a_in_HSE06_MHz": 6962, "VASP's_error_percent": {"HSE06": 10, "r²SCAN": 14, "PBEsol": 14}}, "with pure p spin": {"all_electron_a_in_HSE06_MHz": 895, "VASP's_error_percent": {"HSE06": 6, "r²SCAN": 21, "PBEsol": 16}}, "VASP's_error_in_b_in_HSE06_percent": 4}}, "¹⁷O": {"I": "5/2", "γ/2π_MHz/T": -5.774, "Q_barn": -0.0256, "natural_abundance_percent": 0.038, "tests_on_radicals": {"with s-like spin": {"all_electron_a_in_HSE06_MHz": -275, "VASP's_error_percent": {"HSE06": 3, "r²SCAN": 15, "PBEsol": 6}}, "with pure p spin": {"all_electron_a_in_HSE06_MHz": -58.8, "VASP's_error_percent": {"HSE06": 5, "r²SCAN": 69, "PBEsol": 19}}, "VASP's_error_in_b_in_HSE06_percent": 2}}, "²⁹Si": {"I": "1/2", "γ/2π_MHz/T": -8.465, "natural_abundance_percent": 4.6832, "tests_on_radicals": {"with s-like spin": {"all_electron_a_in_HSE06_MHz": -416, "VASP's_error_percent": {"HSE06": 1, "r²SCAN": -5, "PBEsol": 2}}, "with pure p spin": {"all_electron_a_in_HSE06_MHz": -145, "VASP's_error_percent": {"HSE06": 3, "r²SCAN": -15, "PBEsol": 8}}, "VASP's_error_in_b_in_HSE06_percent": -1}}}, "about_the_shells": "No symmetry was imposed on the runs. The approximate point group has those of the crystal's operations that keep the nearby atoms within 0.07 Å (0.2 Å in a flexible network, if its bonds match), and the main spins and their couplings within 15%, in HSE06 or on a mesh if one was run. Spins and tensors are averaged over it, since the supercell and its k-point often have less symmetry than the defect. Where they split like nuclei by more than that, the group found is too low. A shell is the nuclei of one element that lie about as far from the defect's middle and whose principal values match within about 5% of the largest, by symmetry or by chance. Its values are their mean, and its place, neighbours and axis are those of one of them. Only the defect's own atoms, those with the most spin and the most strongly coupled are given, and none that lies nearly as close to the defect's image in the next cell. The values are for one frozen structure, whose spin can be gathered on fewer atoms than ESR finds. A real centre that hops or tunnels between like distortions shows their average, and one on another of the host's sites may differ.", "approximate_point_group": "C1", "shells": [{"nucleus": "²⁰⁷Pb", "count": 1, "role": "the defect's own", "place_Å": "0.00 0.00 0.00", "from_the_nearest_atom_with_the_most_spin_Å": 2.21, "neighbours": "4 O at 1.97 to 2.21 Å", "spin_on_each_atom": {"HSE06": -0.005, "DD-PBE0": -0.005, "r²SCAN": -0.006, "PBEsol": -0.005}, "spin_in_its_sphere_in_HSE06": {"s": -0.001, "p": -0.009, "d": 0.001}, "isotropic_a_MHz": {"HSE06": -48.2, "DD-PBE0": -2.4, "r²SCAN": -107, "PBEsol": -189}, "axial_b_MHz": {"HSE06": -14.5, "DD-PBE0": -16.5, "r²SCAN": -13.2, "PBEsol": -9.91}, "principal_values_in_HSE06_MHz": [-77.2, -35.8, -31.6], "axis_of_b_in_HSE06": "0.94 0.03 0.33"}, {"nucleus": "¹⁷O", "count": 1, "role": "the one with the most spin in HSE06", "place_Å": "2.00 0.43 0.83", "neighbours": "1 Si at 1.70 Å and 1 Pb at 2.21 Å", "spin_on_each_atom": {"HSE06": 0.843, "DD-PBE0": 0.922, "r²SCAN": 0.676, "PBEsol": 0.489}, "spin_in_its_sphere_in_HSE06": {"s": 0.012, "p": 0.674}, "isotropic_a_MHz": {"HSE06": -46.2, "DD-PBE0": -61.7, "r²SCAN": -75.4, "PBEsol": -15.0}, "core's_part_of_a_in_HSE06_MHz": 107, "axial_b_MHz": {"HSE06": -125, "DD-PBE0": -135, "r²SCAN": -101, "PBEsol": -70.5}, "principal_values_in_HSE06_MHz": [-297, 81.8, 76.4], "axis_of_b_in_HSE06": "-0.45 0.59 0.67", "quadrupole_coupling_eQVzz/h_MHz": {"HSE06": -12.8, "DD-PBE0": -14.4, "r²SCAN": -9.16, "PBEsol": -4.59}, "η_in_HSE06": 0.55}, {"nucleus": "¹⁷O", "count": 1, "place_Å": "4.20 -0.67 1.24", "from_the_nearest_atom_with_the_most_spin_Å": 2.49, "neighbours": "2 Si at 1.59 to 1.64 Å", "spin_on_each_atom": {"HSE06": 0.082, "DD-PBE0": 0.05, "r²SCAN": 0.101, "PBEsol": 0.096}, "spin_in_its_sphere_in_HSE06": {"s": 0.001, "p": 0.075}, "isotropic_a_MHz": {"HSE06": -4.27, "DD-PBE0": -5.32, "r²SCAN": -9.47, "PBEsol": -2.03}, "core's_part_of_a_in_HSE06_MHz": 12.5, "axial_b_MHz": {"HSE06": -15.1, "DD-PBE0": -10.0, "r²SCAN": -17.8, "PBEsol": -15.7}, "principal_values_in_HSE06_MHz": [-34.5, 11.0, 10.7], "axis_of_b_in_HSE06": "0.78 -0.18 0.60", "quadrupole_coupling_eQVzz/h_MHz": {"HSE06": -4.87, "DD-PBE0": -5.25, "r²SCAN": -4.5, "PBEsol": -4.57}, "η_in_HSE06": 0.52}, {"nucleus": "¹⁷O", "count": 1, "place_Å": "2.89 0.74 3.19", "from_the_nearest_atom_with_the_most_spin_Å": 2.54, "neighbours": "2 Si at 1.59 to 1.64 Å", "spin_on_each_atom": {"HSE06": 0.064, "DD-PBE0": 0.037, "r²SCAN": 0.086, "PBEsol": 0.084}, "spin_in_its_sphere_in_HSE06": {"s": 0.002, "p": 0.059}, "isotropic_a_MHz": {"HSE06": -8.96, "DD-PBE0": -9.76, "r²SCAN": -12.0, "PBEsol": -4.28}, "core's_part_of_a_in_HSE06_MHz": 9.72, "axial_b_MHz": {"HSE06": -11.9, "DD-PBE0": -7.53, "r²SCAN": -15.3, "PBEsol": -13.8}, "principal_values_in_HSE06_MHz": [-32.8, 3.15, 2.81], "axis_of_b_in_HSE06": "0.60 -0.39 0.70", "quadrupole_coupling_eQVzz/h_MHz": {"HSE06": -4.8, "DD-PBE0": -5.17, "r²SCAN": -4.31, "PBEsol": -4.28}, "η_in_HSE06": 0.32}, {"nucleus": "²⁹Si", "count": 1, "place_Å": "2.87 -0.37 2.06", "from_the_nearest_atom_with_the_most_spin_Å": 1.7, "neighbours": "4 O at 1.58 to 1.70 Å", "spin_on_each_atom": {"HSE06": -0.016, "DD-PBE0": -0.013, "r²SCAN": -0.017, "PBEsol": -0.01}, "spin_in_its_sphere_in_HSE06": {"s": -0.004, "p": -0.011, "d": -0.005}, "isotropic_a_MHz": {"HSE06": 31.4, "DD-PBE0": 31.5, "r²SCAN": 30.6, "PBEsol": 23.0}, "axial_b_MHz": {"HSE06": 0.71, "DD-PBE0": 0.74, "r²SCAN": 0.47, "PBEsol": 0.24}, "principal_values_in_HSE06_MHz": [32.8, 31.3, 30.1]}, {"nucleus": "²⁹Si", "count": 1, "place_Å": "3.81 1.96 3.79", "from_the_nearest_atom_with_the_most_spin_Å": 3.79, "neighbours": "4 O at 1.60 to 1.64 Å", "spin_on_each_atom": {"HSE06": -0.001, "DD-PBE0": 0.0, "r²SCAN": -0.002, "PBEsol": -0.001}, "spin_in_its_sphere_in_HSE06": {"p": -0.001}, "isotropic_a_MHz": {"HSE06": 3.5, "DD-PBE0": 1.83, "r²SCAN": 5.75, "PBEsol": 4.77}, "axial_b_MHz": {"HSE06": -0.39, "DD-PBE0": -0.34, "r²SCAN": -0.37, "PBEsol": -0.3}, "principal_values_in_HSE06_MHz": [3.94, 3.85, 2.72], "axis_of_b_in_HSE06": "0.48 0.63 0.61"}, {"nucleus": "²⁹Si", "count": 1, "place_Å": "5.22 -0.09 0.09", "from_the_nearest_atom_with_the_most_spin_Å": 3.35, "neighbours": "4 O at 1.60 to 1.64 Å", "spin_on_each_atom": {"HSE06": -0.001, "DD-PBE0": -0.001, "r²SCAN": -0.002, "PBEsol": -0.001}, "spin_in_its_sphere_in_HSE06": {"p": -0.001}, "isotropic_a_MHz": {"HSE06": 2.52, "DD-PBE0": 1.91, "r²SCAN": 3.69, "PBEsol": 2.88}, "axial_b_MHz": {"HSE06": -0.44, "DD-PBE0": -0.43, "r²SCAN": -0.35, "PBEsol": -0.26}, "principal_values_in_HSE06_MHz": [3.03, 2.89, 1.64], "axis_of_b_in_HSE06": "0.96 -0.06 -0.29"}], "agreement_between_methods": {"about": "Each is against HSE06. The overlap is 1 − Σ|s − s′|/Σ(|s| + |s′|) over all atoms, and is 1 where their spins are the same. The counts and the mean are over the shells above that have a principal value of 5 MHz or more in HSE06, and the mean is of the changes' sizes, in the principal value whose axis lies nearest to that of HSE06's largest.", "DD-PBE0": {"overlap_of_the_atoms'_spins": 0.92, "shells_with_the_same_sign_of_a": "5 of 5", "same_strongest_shell": true, "mean_change_in_the_largest_principal_value_percent": 24}, "r²SCAN": {"overlap_of_the_atoms'_spins": 0.83, "shells_with_the_same_sign_of_a": "5 of 5", "same_strongest_shell": true, "mean_change_in_the_largest_principal_value_percent": 29}, "PBEsol": {"overlap_of_the_atoms'_spins": 0.66, "shells_with_the_same_sign_of_a": "5 of 5", "same_strongest_shell": false, "mean_change_in_the_largest_principal_value_percent": 50}}, "host_crystal": {"space_group": "P3_221", "primitive_cell_Å": ["4.9192 0.0000 0.0000", "-2.4596 4.2602 0.0000", "0.0000 0.0000 5.4160"], "supercell_matrix": [[-2, 1, 0], [-2, -3, 0], [2, 1, 2]], "nearest_image_Å": 13}, "run_times": ["a rough start in PBEsol or PBEsol+U, an HSE06 relaxation, and the couplings in HSE06 and then in the three other methods, in VASP (144 atoms): 3,881 s on 16 vCPUs (AMD EPYC)."]}